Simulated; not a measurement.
{"formula": "RbLi2F3", "space_group": "I4/mmm", "property": "elastic stiffness", "method": {"name": "r²SCAN, from the stresses under strains of about 1% with the atoms relaxed, at 0 K", "program": "dft", "known_error": "In our tests of r²SCAN on semiconductors and insulators without moments, the bulk modulus was typically 6% from the measured one (167 crystals), and the shear modulus 4%, mostly too high (57)."}, "notes": ["The constants are the independent ones, in Voigt's notation, with x along a and y in the plane of a and b.", "The first three moduli are a polycrystal's, as Hill's means of Reuss's and Voigt's bounds, and they give the sound speeds and the Debye temperature. The hydrostatic bulk modulus is a single crystal's, in the limit of zero pressure. The minimum conductivity is Cahill's estimate of what vibrations alone would carry in the same solid fully disordered, at high temperature, and isn't the crystal's.", "An elastically stable crystal can still have unstable vibrations.", "The remaining notes are on the crystal's structure and ground state.", "The gap of a halide in r²SCAN is typically 25 to 35% too narrow, by our tests."], "caution": "Some of these results are doubtful; see the notes after them.", "values": {"bulk_modulus_GPa": 52.3, "shear_modulus_GPa": 23.4, "young_modulus_GPa": 61.1, "poisson_ratio": 0.31, "elastically_stable": true, "elastic_constants_GPa": {"C11": 83.8, "C12": 75.2, "C13": 16.2, "C33": 95.4, "C44": 20.9, "C66": 71.5}, "density_g_per_cm3": 3.57, "hydrostatic_bulk_modulus_GPa": 51.4, "bulk_modulus_bounds_GPa": [51.4, 53.1], "shear_modulus_bounds_GPa": [13.8, 33.0], "universal_anisotropy_index": 7.0, "bulk_over_shear_modulus": 2.23, "young_moduli_along_x_y_z_GPa": [16.3, 16.3, 92.1], "linear_compressibilities_along_x_y_z_per_TPa": [5.41, 5.41, 8.65], "longitudinal_sound_speed_km_per_s": 4.84, "transverse_sound_speed_km_per_s": 2.56, "mean_sound_speed_km_per_s": 2.86, "debye_temperature_K": 371, "minimum_lattice_thermal_conductivity_W_per_m_K": 1.0}, "structure": {"cell": {"a": 3.858, "c": 9.776}, "sites": [["Rb", "2a", 0, 0, 0], ["Li", "4e", 0, 0, 0.3077], ["F", "2b", 0, 0, 0.5], ["F", "4d", 0, 0.5, 0.25]], "relaxed_in": "r²SCAN", "starting_structure": "a calculated one from the Alexandria database"}, "ground_state": {"method": "r²SCAN", "program": "dft", "energy_above_hull_meV_per_atom": 17, "magnetic_order": "none"}, "notes_on_the_results": {"notes": ["The crystal is so anisotropic that its polycrystal's shear modulus, and what follows from that, is only a rough guide."]}, "run_times": {"this_property": ["r²SCAN relaxation in a fixed cell for the elastic constants, 4 runs (6 atoms, 243 k-points): from 6 s (3 steps) to 10 s (4 steps) on 4 vCPUs (Intel Xeon), summing to 33 s."]}}